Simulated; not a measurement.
{"formula": "Ni6AlSi", "space_group": "P4/mmm", "property": "plasma frequency and Fermi velocity", "method": {"name": "r²SCAN", "program": "The DFT code and BoltzTraP2 26.3.1", "known_error": "In our tests on 28 metals, its plasma frequencies missed the measured ones by 13% in the median and were mostly too high, most of all in the magnets Fe and FeSn, at 1.7 and 2.6 times the measured."}, "notes": ["BoltzTraP2 interpolated the bands from 224 irreducible k-points. The sums over the Fermi surface are at 300 K, without spin–orbit coupling. The plasma frequency is Drude's, unscreened. All electrons are taken to have one mean free path λ, which isn't calculated. Correlations that make electrons heavier are left out.", "These are the figures of the magnetic order that is given, and can change much with that order."], "caution": "The crystal's structure or ground state is in some doubt; see the notes after the results.", "structure": {"cell": {"a": 3.497, "c": 6.985}, "sites": [["Ni", "1a", 0, 0, 0], ["Ni", "1b", 0, 0, 0.5], ["Ni", "4i", 0, 0.5, 0.2569], ["Al", "1c", 0.5, 0.5, 0], ["Si", "1d", 0.5, 0.5, 0.5]], "relaxed_in": "r²SCAN", "starting_structure": "a calculated one from the Materials Project"}, "values": {"plasma_frequency_eV": 2.86, "rms_fermi_velocity_1e5_m_per_s": 2.17, "resistivity_times_mean_free_path_1e-16_ohm_m2": 15.5, "lowest_plasma_frequency_eV": 2.81, "highest_plasma_frequency_eV": 2.89, "resistivity_times_mean_free_path_along_best_axis_1e-16_ohm_m2": 15.3, "resistivity_times_mean_free_path_along_worst_axis_1e-16_ohm_m2": 15.9, "spin_polarisation_of_current_percent": -3}, "ground_state": {"method": "r²SCAN", "program": "dft", "energy_above_hull_meV_per_atom": 0, "magnetic_order": "ferromagnetic"}, "notes_on_the_results": {"notes": ["The plasma frequency is 2.89 eV in the ab plane and 2.81 along c, with a root mean square of 2.86.", "The resistivity times λ is 15.3 × 10⁻¹⁶ Ω m² in the ab plane and 15.9 along c, with a harmonic mean of 15.5.", "The mean plasma frequency is 1.99 eV for the majority spin and 2.06 eV for the minority spin, which add in squares. In these sums the two spins have 0.09 and 0.62 states per eV and atom, with root-mean-square velocities of 4.18 and 1.68 × 10⁵ m/s. With one relaxation time, the current's spin polarisation is 3%, in favour of the minority spin.", "The remaining notes are on the crystal's structure and ground state.", "DFT often gives a metal weak moments that the real one lacks, so this one's may not be real."]}, "run_times": {"this_property": ["r²SCAN single point with band energies, 3 runs (8 atoms, 980 k-points, spin-polarised): from 13 s (bands at 105 k-points) to 18 s (bands at 320 k-points) on 16 vCPUs (AMD EPYC), summing to 46 s.", "BoltzTraP2, band interpolation and Boltzmann transport, 2 runs (8 atoms, 17 bands): 7 s (105 irreducible k-points) and 7 s (224 irreducible k-points) on 4 vCPUs (AMD EPYC).", "Together these used 13 vCPU-minutes."]}}